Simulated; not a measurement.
{"formula": "Ca3Pd2Sb2", "space_group": "Pbcm", "property": "Mössbauer parameters", "of": {"nucleus": "121Sb"}, "method": {"name": "r²SCAN", "program": "dft", "known_error": "In our tests its isomer shifts missed 16 measured ones by 0.5 mm/s on average, and its quadrupole couplings missed 83 measured ones of various elements, three of them Sb's, by 10% in the median."}, "notes": ["The parameters are for atoms at rest. Velocities are for the γ ray of 37.13 keV. The coupling is eQVzz, for the ground level's tabulated quadrupole moment Q of −543 mb (Stone, IAEA, INDC(NDS)-0833, 2021). A site's number counts its element's sites in the structure's order.", "The isomer shift is against InSb, from the density at the nucleus by a straight line that is fitted to the measured shifts of 16 sites. In our tests that line put InSb itself at +0.47 mm/s, and not at zero. How well it ranks similar crystals hasn't been tested.", "Spin–orbit coupling is left out, which can move the gradients at and beside Sb. In our tests it moved some heavy elements' by next to nothing, and Bi's in Bi₂Se₃ by over half."], "caution": "The crystal's structure or ground state is in some doubt; see the notes after the results.", "structure": {"cell": {"a": 5.765, "b": 8.535, "c": 13.853}, "sites": [["Ca", "4d", 0.1456, 0.2372, 0.25], ["Ca", "8e", 0.3532, 0.6026, 0.0995], ["Pd", "8e", 0.1141, 0.5423, 0.5892], ["Sb", "4c", 0.1853, 0.25, 0], ["Sb", "4d", 0.3547, 0.8895, 0.25]], "relaxed_in": "r²SCAN", "starting_structure": "a calculated one from the Alexandria database"}, "values": {"sites": {"Sb1": {"isomer_shift_mm_per_s": 2.02, "quadrupole_coupling_mm_per_s": -3.24, "Vzz_1e21_V_per_m2": 7.4, "asymmetry": 0.4, "Vzz_axis": "along b"}, "Sb2": {"isomer_shift_mm_per_s": 1.88, "quadrupole_coupling_mm_per_s": 3.88, "Vzz_1e21_V_per_m2": -8.85, "asymmetry": 0.63, "Vzz_axis": "at 88° to its shortest bond (to Pd)"}}, "mean_isomer_shift_mm_per_s": 1.95}, "ground_state": {"method": "r²SCAN", "program": "dft", "energy_above_hull_meV_per_atom": 6, "magnetic_order": "none"}, "notes_on_the_results": {"notes": ["By Löwdin's projections, Sb1's valence shell holds 1.54 s and 3.99 p electrons, of which the p orbital along the axis of Vzz holds 1.27 electrons, and the two across it 1.36 each on average; Sb2's valence shell holds 1.52 s and 4.08 p electrons, of which the p orbital along the axis of Vzz holds 1.42 electrons, and the two across it 1.33 each on average. These counts move charge from anions to cations, so they compare only between sites with like neighbours, and to about 0.03 electron. In our tests an imbalance of under 0.2 electron followed the gradient poorly. In a few test crystals an s electron was worth about −19 mm/s of shift, and a p electron +1.", "The remaining notes are on the crystal's structure and ground state.", "The ground state's bands, in r²SCAN, touch or overlap only slightly, and that functional can close a real gap."]}, "run_times": {"this_property": ["r²SCAN single point with electric field gradients, 2 runs (28 atoms): 17 s (105 k-points) and 25 s (150 k-points) on 16 vCPUs (Intel Xeon).", "r²SCAN single point (28 atoms, 140 k-points): 63 s on 16 vCPUs (Intel Xeon).", "Together these used 28 vCPU-minutes."]}}